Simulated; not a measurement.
{"formula": "Ba2PtSn", "space_group": "P2_1/m", "property": "Bader charges", "method": {"name": "r²SCAN, with Bader's analysis of the density", "program": "our DFT code", "known_error": "In our tests on over 100 crystals, our DFT code's and VASP's mean charges of an element differed by 0.01 e in the median, and by about 0.3 e at most, in perchlorates, where our DFT code's match a calculation with all the electrons."}, "notes": ["Sites are numbered by element in the order of the structure's list, and are given only where an element's atoms differ by 0.05 e or more.", "A Bader charge is not an oxidation state: in a salt it's usually smaller, and in an alloy it also counts how the atoms share the space.", "Our own script averages the atoms' charges, and gives any maximum of the density on a bond between two like atoms of a non-metal or metalloid to those atoms.", "Electrons between the atoms, as in an electride, count as an atom's unless the density has a maximum there.", "The values leave out spin–orbit coupling."], "caution": "The crystal's structure or ground state is in some doubt; see the notes after the results.", "values": {"mean_charges_e": {"Ba": 1.19, "Pt": -1.47, "Sn": -0.91}, "charges_of_unlike_sites_e": {"Ba1": 1.15, "Ba2": 1.23}, "mean_basin_volumes_Å3": {"Ba": 31.6, "Pt": 37.8, "Sn": 40.9}}, "structure": {"cell": {"a": 6.081, "b": 5.025, "c": 9.419, "beta": 99.88}, "sites": [["Ba", "2e", 0.2185, 0.25, 0.4514], ["Ba", "2e", 0.7275, 0.25, 0.9074], ["Pt", "2e", 0.1716, 0.25, 0.7779], ["Sn", "2e", 0.6842, 0.25, 0.264]], "relaxed_in": "r²SCAN", "starting_structure": "a calculated one from the Alexandria database"}, "ground_state": {"method": "r²SCAN", "program": "our DFT code", "energy_above_hull_meV_per_atom": 54, "magnetic_order": "none"}, "notes_on_the_results": {"notes": ["The remaining notes are on the crystal's structure and ground state.", "The ground state's bands, in r²SCAN, touch or overlap only slightly, and that functional can close a real gap."]}, "run_times": {"this_property": ["Our DFT code, r²SCAN single point with Bader charges (8 atoms, 320 k-points): 16 s on 16 vCPUs (AMD EPYC)."]}}